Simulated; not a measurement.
{"formula": "Ti3Ge", "space_group": "I-4", "property": "magnetic moments under pressure", "method": {"name": "r²SCAN, from cells of slightly less and more volume with the shape and atoms relaxed, at 0 K", "program": "dft", "known_error": "In our tests of r²SCAN on three strongly magnetic metals, the net moment's fall with pressure was within 12% of the measured one in two of them, but three times too small in YFe₂, and in 29 crystals whose d ln m/d ln V was 1 or more, another meta-GGA found no magnetic order in half, and typically differed by a factor of two in the rest."}, "notes": ["The remaining notes are on the crystal's structure and ground state.", "A real form can lie above another if it is made at high pressure or temperature. DFT can also misrank two forms, as r²SCAN puts rutile above anatase, and hcp Co above bcc."], "caution": "The crystal's structure or ground state is in some doubt; see the notes after the results.", "values": {"log_moment_slope_with_log_volume": 8.24, "hydrostatic_bulk_modulus_GPa": 127}, "structure": {"cell": {"a": 10.205, "c": 5.143}, "sites": [["Ti", "8g", 0.0281, 0.1449, 0.2313], ["Ti", "8g", 0.0834, 0.6073, 0.0358], ["Ti", "8g", 0.1842, 0.7172, 0.4933], ["Ge", "8g", 0.037, 0.2081, 0.7264]], "relaxed_in": "r²SCAN", "starting_structure": "a calculated one from the Materials Project"}, "ground_state": {"method": "r²SCAN", "program": "dft", "energy_above_hull_meV_per_atom": 16, "magnetic_order": "antiferromagnetic", "kind_of_order_is_decided_in_this_method": false}, "notes_on_the_results": {"notes": ["With 2% less and more volume (steps of 0.02 in ln V), and the shape and atoms relaxed, in the same magnetic order, the pressure changes by +2.63 and −2.43 GPa, which is a bulk modulus of 127 GPa. Each 1% of volume changes a by 0.33% and c by 0.35%.", "The integral of the spin density's size, which is 0.26 μB per atom, changes by −16.30% when squeezed and by +16.66% when stretched, so d ln m/d ln V is 8.24.", "The remaining notes are on the crystal's structure and ground state.", "Another structure of this formula, one built by analogy in space group P4_2/n, lies 10 meV per atom below the crystal.", "The magnetic order is undecided, since the lowest states are too close to rank with confidence. DFT often gives a metal weak moments that the real one lacks, so this one's may not be real."]}, "run_times": {"this_property": ["r²SCAN relaxation in a fixed cell, 5 runs (16 atoms, 320 k-points, spin-polarised): from 2.7 min (1 step) to 18 min (4 steps) on 16 vCPUs, summing to 43 min."]}}